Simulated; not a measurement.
{"formula": "BaPd2Sn2", "space_group": "C2/m", "property": "electric field gradients and quadrupole couplings", "method": {"name": "r²SCAN", "program": "our DFT code", "known_error": "In our tests on 74 crystals, 83 quadrupole couplings of various elements lay typically 10% from the measured ones, and within 25% four times in five, though small ones can be far off."}, "notes": ["The gradients are for atoms at rest. Vzz is the tensor's principal value of largest size. A coupling is the size of eQVzz/h, for the isotope's tabulated quadrupole moment Q (Stone, IAEA, INDC(NDS)-0833, 2021).", "Spin–orbit coupling is left out, which can move the gradients at and beside Sn. In our tests it moved some heavy elements' by next to nothing, and Bi's in Bi₂Se₃ by over half.", "The gradient at Pd is what is left of large parts that cancel. In our repeats of gradients over 0.3 × 10²¹ V/m² that passed our other checks, our DFT code's and VASP's sizes differed by over a quarter at 3 of 36 sites of Pd and 12 of 55 of Pt."], "caution": "Some of these results are doubtful; see the notes after them.", "structure": {"cell": {"a": 11.585, "b": 4.746, "c": 4.94, "beta": 111.14}, "sites": [["Ba", "2a", 0, 0, 0], ["Pd", "4i", 0.2493, 0, 0.8135], ["Sn", "4i", 0.3518, 0, 0.3946]], "relaxed_in": "r²SCAN", "starting_structure": "a calculated one, made by putting other elements into a structure from the Materials Project or the Crystallography Open Database and relaxing it with the learned potential PET-OMat"}, "values": {"sites": {"Ba": {"Vzz_1e21_V_per_m2": -8.19, "asymmetry": 0.39, "Vzz_axis": "at 22° to its shortest bond (to Pd)", "isotope": "137Ba", "quadrupole_coupling_size_MHz": 46.7, "highest_NQR_line_MHz": 23.9}, "Pd": {"Vzz_1e21_V_per_m2": 6.04, "asymmetry": 0.55, "isotope": "105Pd", "quadrupole_coupling_size_MHz": 96.4, "highest_NQR_line_MHz": 27.4}, "Sn": {"Vzz_1e21_V_per_m2": 14.6, "asymmetry": 0.16}}}, "ground_state": {"method": "r²SCAN", "program": "our DFT code", "energy_above_hull_meV_per_atom": 7, "magnetic_order": "none"}, "notes_on_the_results": {"notes": ["At Pd and Sn, a coarser mesh of k-points may change the gradient by up to a quarter, or by 0.04 × 10²¹ V/m² where it is small.", "The remaining notes are on the crystal's structure and ground state.", "The crystal lies 7 meV per atom above another structure of this formula, one from OQMD in space group P2_1/m."]}, "run_times": {"this_property": ["Our DFT code, r²SCAN single point with electric field gradients, 2 runs (5 atoms): 17 s (1,620 k-points) and 25 s (3,456 k-points) on 16 vCPUs (AMD EPYC)."]}}